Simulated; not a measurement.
{"series": "Ag adatoms on Mo(110), under strain", "what_changes": "the biaxial strain", "about": "These values are gathered from the members' own records, and the series may have further members that aren't given here. A pair of members is compared in the methods that have both. The methods disagree on it if two put it in opposite orders, each by more than any stated margin, and it's otherwise too close to tell if one is within that margin. Signs are counted likewise. A percentage is null where the mean size is within the margin. Agreement between methods doesn't show that they're right.", "quantities": [{"quantity": "barrier for hopping, in the easiest direction, in eV", "methods_and_checks": [{"for": ["3% of biaxial compression", "1.5% of biaxial compression", "1.5% of biaxial tension", "3% of biaxial tension"], "about": "Plane-wave PAW in the DFT code. Sites and paths were searched on a learned potential that was corrected to each member's first method, and were converged in every semilocal one, while any hybrid's values are single points. A barrier for hopping is the highest saddle on the lowest route that was found from the adatom's lowest site to a copy of it, less that site's energy. On flat faces, mostly of metals, r²SCAN+rVV10's barriers have a median error of 26% against 87 measurements, which misses our mark of 20%. No strained, capped, alloyed or partly covered metal was among them."}, {"for": ["no strain"], "about": "Plane-wave PAW in the DFT code. Sites and paths were searched on a learned potential that was corrected to each member's first method, and were converged in every semilocal one, while any hybrid's values are single points. A barrier for hopping is the highest saddle on the lowest route that was found from the adatom's lowest site to a copy of it, less that site's energy. On flat faces, mostly of metals, r²SCAN+rVV10's barriers have a median error of 26% against 87 measurements, which misses our mark of 20%."}], "members": [{"member": "3% of biaxial compression", "r²SCAN+rVV10": 0.175, "PBEsol": 0.179, "RPBE": 0.131}, {"member": "1.5% of biaxial compression", "r²SCAN+rVV10": 0.181, "PBEsol": 0.185, "RPBE": 0.134}, {"member": "no strain", "r²SCAN+rVV10": 0.185, "PBEsol": 0.19, "RPBE": 0.136}, {"member": "1.5% of biaxial tension", "r²SCAN+rVV10": 0.19, "PBEsol": 0.196, "RPBE": 0.139}, {"member": "3% of biaxial tension", "r²SCAN+rVV10": 0.192, "PBEsol": 0.201, "RPBE": 0.141}], "agreement": {"margin": 0.02, "all methods": {"on_each_member's_sign": {"agree": 5, "disagree": 0}, "on_each_pair's_order": {"agree": 0, "disagree": 0, "too_close_to_tell": 10}}, "PBEsol against r²SCAN+rVV10": {"on_each_member's_sign": {"agree": 5, "disagree": 0}, "on_each_pair's_order": {"agree": 0, "disagree": 0, "too_close_to_tell": 10}, "mean_difference": 0.0056, "mean_absolute_difference_as_percent_of_the_mean_size": 3.0, "mean_absolute_difference_in_changes_between_members_as_percent_of_their_mean_size": null}, "RPBE against r²SCAN+rVV10": {"on_each_member's_sign": {"agree": 5, "disagree": 0}, "on_each_pair's_order": {"agree": 0, "disagree": 0, "too_close_to_tell": 10}, "mean_difference": -0.0484, "mean_absolute_difference_as_percent_of_the_mean_size": 26.2, "mean_absolute_difference_in_changes_between_members_as_percent_of_their_mean_size": null}}}, {"quantity": "adsorption energy, in eV", "methods_and_checks": ["Plane-wave PAW in the DFT code. Sites and paths were searched on a learned potential that was corrected to each member's first method, and were converged in every semilocal one, while any hybrid's values are single points. An adsorption energy is from the clean slab and the free atom, and is negative where the atom binds. Against 26 measured adsorption energies of metal atoms, nearly all on metals, r²SCAN+rVV10's median error is 26% (0.53 eV; always guessing the measured median gives 15%), and it binds too strongly in 21. That misses our mark of 10%."], "members": [{"member": "3% of biaxial compression", "r²SCAN+rVV10": -3.077, "PBEsol": -3.049, "RPBE": -2.265}, {"member": "1.5% of biaxial compression", "r²SCAN+rVV10": -3.084, "PBEsol": -3.044, "RPBE": -2.259}, {"member": "no strain", "r²SCAN+rVV10": -3.065, "PBEsol": -3.031, "RPBE": -2.242}, {"member": "1.5% of biaxial tension", "r²SCAN+rVV10": -3.061, "PBEsol": -3.038, "RPBE": -2.245}, {"member": "3% of biaxial tension", "r²SCAN+rVV10": -3.066, "PBEsol": -3.05, "RPBE": -2.25}], "agreement": {"margin": 0.02, "all methods": {"on_each_member's_sign": {"agree": 5, "disagree": 0}, "on_each_pair's_order": {"agree": 0, "disagree": 0, "too_close_to_tell": 10}}, "PBEsol against r²SCAN+rVV10": {"on_each_member's_sign": {"agree": 5, "disagree": 0}, "on_each_pair's_order": {"agree": 0, "disagree": 0, "too_close_to_tell": 10}, "mean_difference": 0.0282, "mean_absolute_difference_as_percent_of_the_mean_size": 0.9, "mean_absolute_difference_in_changes_between_members_as_percent_of_their_mean_size": null}, "RPBE against r²SCAN+rVV10": {"on_each_member's_sign": {"agree": 5, "disagree": 0}, "on_each_pair's_order": {"agree": 0, "disagree": 0, "too_close_to_tell": 10}, "mean_difference": 0.818, "mean_absolute_difference_as_percent_of_the_mean_size": 26.7, "mean_absolute_difference_in_changes_between_members_as_percent_of_their_mean_size": null}}}]}